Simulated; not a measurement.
{"formula": "Na2NpSbTe4", "space_group": "P2/m", "property": "refractive index and optical absorption", "method": {"name": "r²SCAN+rVV10 by independent particles, moved to HSE06's gap, without excitons, local fields, phonons or spin–orbit coupling", "program": "dft", "known_error": "In our test on PbTe, whose gap spin–orbit coupling nearly closes, this method falsely made it a solar cell of 28% efficiency."}, "notes": ["Spin–orbit coupling, which is left out, splits a partly filled f shell, and may change the gap and this spectrum markedly.", "The onsets share the error of HSE06's gap. We have no test on such magnets, and in our tests on four magnetic dioxides of actinides HSE06 missed the measured gap by 0.3 eV on average.", "The remaining notes are on the crystal's structure and ground state.", "A partly filled 5f shell has several states in r²SCAN, and a calculation can end in one that is up to 0.1 eV per atom above the lowest, with another gap and another ranking of the magnetic orders.", "The ground state's moments on neptunium are the spins alone, without the orbital moments that spin–orbit coupling brings. The real moments on neptunium, and their order, may be quite different, or they may vanish.", "The ground state's two gaps alone don't show whether spin–orbit coupling has inverted the bands.", "With moments on an open 5f shell, the gap in r²SCAN+rVV10 was typically one to two thirds of HSE06's in our tests, both without spin–orbit coupling, which may narrow them.", "With spin–orbit coupling a gap in r²SCAN+rVV10 is usually too narrow, unless the bands are inverted, so it needn't be nearer the real one than the gap without.", "r²SCAN+rVV10 can choose the wrong magnetic order, or give one to a crystal that really has none."], "caution": "Some of these results are doubtful; see the notes after them.", "values": {"refractive_index_at_long_wavelengths": 3.09, "electronic_permittivity": 9.57, "refractive_index_at_589_nm": 3.78, "refractive_index_at_589_nm_by_polarisation": {"perpendicular to the ab plane": 3.28, "along a": 3.88, "along b": 4.13}, "birefringence_at_long_wavelengths": 0.327, "birefringence_at_589_nm": 0.849, "abbe_number": null, "onset_of_direct_absorption_at_1_per_μm_eV": 1.88, "onset_above_band_gap_eV": 0.53, "onset_of_direct_absorption_at_10_per_μm_eV": 2.42, "direct_absorption_at_589_nm_per_μm": 3.1, "efficiency_of_an_ideal_solar_cell_0.5_μm_thick_by_direct_absorption_percent": 18.1}, "structure": {"cell": {"a": 7.738, "b": 4.447, "c": 7.862, "beta": 109.04}, "sites": [["Na", "1a", 0, 0, 0], ["Na", "1e", 0.5, 0.5, 0], ["Np", "1f", 0, 0.5, 0.5], ["Sb", "1g", 0.5, 0, 0.5], ["Te", "2m", 0.253, 0, 0.7404], ["Te", "2n", 0.2603, 0.5, 0.2636]], "relaxed_in": "r²SCAN+rVV10", "starting_structure": "a calculated one from the Alexandria database"}, "ground_state": {"method": "r²SCAN+rVV10", "program": "dft", "energy_above_hull_meV_per_atom": 9, "magnetic_order": "antiferromagnetic", "kind_of_order_is_decided_in_this_method": false}, "notes_on_the_results": {"notes": ["Spin–orbit coupling takes much of r²SCAN+rVV10's gap, so this spectrum, which lacks it, may be far from the real one.", "Every transition is moved up by 0.69 eV, which makes the least direct gap 1.61 eV, as in HSE06. The band gap in HSE06 is 1.35 eV, and without phonons nothing is absorbed between the two.", "The transition across r²SCAN+rVV10's least direct gap is weak: its Kane energy 2|p|²/m is 0.13 eV, as a mean over polarisations. That is summed over the 2 transitions within about 0.03 eV of the lowest. The first transition at that point whose mean Kane energy is 1 eV or more lies 0.68 eV higher.", "Some polarisation reaches 1 per μm at 1.85 eV, and at 2.20 eV all of them do, a spread of 0.35 eV. The first polarisation lies along b and the last at 27° from a, 90° apart.", "Up to 9 eV, the mean ε₂, smoothed by 0.1 eV, has peaks of 20 at 3.7 eV and 6.6 at 7.0 eV.", "Light of 589 nm lies above the direct gap, so the index there is the real part of a complex one, which we haven't tested and which can change fast with the wavelength. The mean index rises by 0.5969 from 656 to 486 nm, for an Abbe number of 4.7, which doesn't count, since the crystal absorbs at or near those wavelengths.", "Sunlight (AM1.5G) offers 34.7 mA/cm² above the band gap of 1.35 eV, of which a film 500 nm thick on a mirror, with no reflection at its front, absorbs 19.0 by direct transitions. With only the radiative loss of a perfect absorber with that gap, a film's efficiency would be 18.1%.", "In a magnet one shift for all transitions is crude, and those within an ion's own shell, which colour many such crystals, are missing. With Np, spin–orbit coupling could lower the edge by anything from almost nothing to about 1.2 eV, and no value from this spectrum is corrected for that. If p, d or f levels of Np, Sb and Te form a band edge, spin–orbit coupling mixes them, which can brighten a weak or forbidden transition, though not one that parity forbids, and can shrink the spread between polarisations. r²SCAN+rVV10 misplaces the f levels of Np, so the transitions from or to them are unreliable.", "The remaining notes are on the crystal's structure and ground state.", "Its orders lie further apart than couplings of spins could put them, mostly by their fillings of the 5f orbitals, so the order is in doubt."]}, "run_times": {"this_property": ["HSE06 single point with band energies, with its SCF unconverged (16 atoms, 18 k-points, bands at 8 k-points, spin-polarised): 3.3 min on 16 vCPUs (Intel Xeon).", "HSE06 single point with band energies (16 atoms, 18 k-points, bands at 8 k-points, spin-polarised): 19 min on 16 vCPUs (Intel Xeon).", "HSE06 single point with band energies (16 atoms, 18 k-points, bands at 8 k-points, spin-polarised): 8.7 min on 32 vCPUs (Intel Xeon).", "PBEsol+U single point, 2 runs (16 atoms, 6 k-points, spin-polarised): 15 s to 3.3 min each on 4 vCPUs (Intel Xeon).", "PBEsol+U search for the lowest filling of the orbitals (16 atoms, 6 k-points, spin-polarised, light settings): 4.3 min on 4 vCPUs (Intel Xeon).", "r²SCAN+rVV10 single point with independent-particle optics, 2 runs (16 atoms, 72 k-points, spin-polarised): 7.6 min (1 k-point for the optics, 51 empty bands) and 44 min (113 empty bands, k·p interpolation between the k-points) on 16 vCPUs (Intel Xeon).", "Together these used 25 vCPU-hours."]}}